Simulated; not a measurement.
{"formula": "LaCd3P3", "space_group": "P6_3/mmc", "property": "Bader charges", "method": {"name": "r²SCAN, with Bader's analysis of the density", "program": "our DFT code", "known_error": "In our tests on over 100 crystals, our DFT code's and VASP's mean charges of an element differed by 0.01 e in the median, and by about 0.3 e at most, in perchlorates, where our DFT code's match a calculation with all the electrons."}, "notes": ["Sites are numbered by element in the order of the structure's list, and are given only where an element's atoms differ by 0.05 e or more.", "A Bader charge is not an oxidation state: in a salt it's usually smaller, and in an alloy it also counts how the atoms share the space.", "Our own script averages the atoms' charges, and gives any maximum of the density on a bond between two like atoms of a non-metal or metalloid to those atoms."], "structure": {"cell": {"a": 4.313, "c": 21.2}, "sites": [["La", "2a", 0, 0, 0], ["Cd", "2c", "1/3", "2/3", 0.25], ["Cd", "4f", "1/3", "2/3", 0.6277], ["P", "2d", "1/3", "2/3", 0.75], ["P", "4f", "1/3", "2/3", 0.0795]], "relaxed_in": "r²SCAN", "starting_structure": "a calculated one, made by putting other elements into a structure from the Materials Project or the Crystallography Open Database and relaxing it with the learned potential PET-OMat"}, "values": {"mean_charges_e": {"La": 1.71, "Cd": 0.61, "P": -1.18}, "charges_of_unlike_sites_e": {"P1": -0.91, "P2": -1.32}, "mean_basin_volumes_Å3": {"La": 21.6, "Cd": 21.7, "P": 28.0}}, "ground_state": {"method": "r²SCAN", "program": "our DFT code", "energy_above_hull_meV_per_atom": 0, "magnetic_order": "none"}, "notes_on_the_results": {"notes": ["The remaining notes are on the crystal's structure and ground state.", "At its size, the gap in r²SCAN is typically 20 to 40% too narrow, by our tests, and can be under half the real one."]}, "run_times": {"this_property": ["Our DFT code, r²SCAN single point with Bader charges (14 atoms, 162 k-points): 29 s on 4 vCPUs (Intel Xeon)."]}}